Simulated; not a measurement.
{"formula": "TaVRu", "space_group": "I4mm", "property": "magnetic ground state among collinear orders", "method": {"name": "r²SCAN", "program": "dft", "known_error": "On metals of V to Ni other than oxides and halides in our tests, it told rightly whether a magnet has a net moment or is an antiferromagnet in 82 of 96, made strong magnets' net moments 14% too large on average, and gave moments to 13 of 22 that have no magnetic order. Its competing phases and elements may have used any of our builds. Put on one zero, their energies agreed within 0.13 meV per atom in nine of ten, but about one magnetic run in fifty ended in another state."}, "notes": ["The moments are spins alone, and a site's is that within a sphere whose radius is about 0.4 of its atom's shortest bond.", "The values with spin–orbit coupling rest on a further run, with no atom moved and the spins started along c. All the others leave it out.", "Plain r²SCAN's moments in the antiferromagnetic metals that we tested were about right where the measured ones are large, but 1 to 2 μB too high where those are about 2 μB or less. Plain r²SCAN also gives moments, small or large, to many metals that have no magnetic order."], "caution": "Some of these results are doubtful; see the notes after them.", "structure": {"cell": {"a": 3.084, "c": 9.398}, "sites": [["Ta", "2a", 0, 0, 0], ["V", "2a", 0, 0, 0.3312], ["Ru", "2a", 0, 0, 0.6714]], "relaxed_in": "r²SCAN", "starting_structure": "a calculated one from the Alexandria database"}, "values": {"magnetic_order": "antiferromagnetic", "kind_of_order_is_decided_in_this_method": false, "net_moment_μB_per_formula_unit": 0.0, "site_moments_μB": {"Ta": [0.05, -0.05], "V": [0.45, -0.45], "Ru": [0.09, -0.09]}, "with_spin_orbit": {"sizes_of_spin_moments_μB": {"V": 0.48}}, "without_it_on_the_same_k_points": {"sizes_of_spin_moments_μB": {"V": 0.48}}, "list_of_orders": [{"order": "the ground state's order (spins opposed in all of the V–V pairs at 5.18 Å)", "energy_meV_per_magnetic_atom": -0.5}, {"order": "parallel spins (0.3 μB on V)", "energy_meV_per_magnetic_atom": 0}, {"order": "no moments", "energy_meV_per_magnetic_atom": 4.0}]}, "ground_state": {"method": "r²SCAN", "program": "dft", "energy_above_hull_meV_per_atom": 56}, "notes_on_the_results": {"notes": ["By their coarse meshes of k-points, the list's energies can be several meV off.", "The magnetic order is undecided, since the lowest states are too close to rank with confidence. The values are for one of them. Spins are parallel out to 4.36 Å, and opposed in all of the V–V pairs at 5.18 Å and in none at 6.17 Å. The spins form alternating (001) layers, 4.7 Å apart. DFT often gives a metal weak moments that the real one lacks, so this one's may not be real.", "This is the lowest state found from five collinear starts. The list's distances and energies, per V, are from rougher runs with fewer k-points, on the structure relaxed from parallel spins. With the two compared states relaxed and with the full k-points, this state lies 4.0 meV per V below parallel spins."]}}